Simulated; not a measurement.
{"formula": "Sr2PtCu3As4", "space_group": "P-4m2", "property": "orbital make-up of the electronic states", "method": {"name": "r²SCAN, with Löwdin's projections of the states", "program": "our DFT code", "known_error": "In our tests on 61 crystals, our DFT code and VASP agreed within 0.05 eV on a centre and 1 point on a share nine times in ten, but another choice of orbitals often changes a share by 10 to 60% of itself, and typically moves a centre by 0.1 eV, or by 0.3 for an early metal's d and 0.7 for a metal's p."}, "notes": ["Our DFT code projects the states on free atoms' orbitals, made orthogonal by Löwdin's method, and our own script averages over energy, so counts and shares are approximate.", "A shell's centre is the mean energy of the middle 80% of its filled states, over all its element's atoms, and its marks are the means around their 10% and 90% points. Its count includes its share of the bonds, so a formally empty shell has one too.", "Energies are from the Fermi level, and states are counted down to −12 eV, or −17 for As 4s and As 4p. A shell may have gaps between its marks, so its centre is a mean and needn't be a level. Weight in a distant band can pull a mark far out, and the centre too.", "Densities of states are of both spins, and are converged to about 5%, except beside narrow peaks and in dips. Those at the Fermi level are averaged over about 0.1 eV, so beside a steep edge they take in its tail.", "The rest of the states lies in shells that aren't named, such as most elements' outer s, or in no orbital, as between the atoms. Most metals' empty p shells aren't projected on, so their neighbours' counts and shares take in part of that weight.", "The empty d shell of Sr is projected on for the shares, and not for the counts.", "The d shell of Sr is wide enough to take in part of the neighbours' states, so its weight at the Fermi level can be too high.", "These states are calculated without spin–orbit coupling, which would split Pt 5d."], "structure": {"cell": {"a": 4.376, "c": 9.904}, "sites": [["Sr", "2g", 0, 0.5, 0.2506], ["Pt", "1a", 0, 0, 0], ["Cu", "1b", 0.5, 0.5, 0], ["Cu", "2g", 0, 0.5, 0.6206], ["As", "1c", 0.5, 0.5, 0.5], ["As", "1d", 0, 0, 0.5], ["As", "2g", 0, 0.5, 0.8681]], "relaxed_in": "r²SCAN", "starting_structure": "a calculated one from the Alexandria database"}, "values": {"filled_shells": {"Pt 5d": {"electrons_per_atom": 9.1, "centre_eV": -3.43, "lower_mark_eV": -5.3, "upper_mark_eV": -1.1}, "Cu 3d": {"electrons_per_atom": 9.7, "centre_eV": -3.33, "lower_mark_eV": -4.5, "upper_mark_eV": -2.1}, "As 4s": {"electrons_per_atom": 1.8, "centre_eV": -11.38, "lower_mark_eV": -12.7, "upper_mark_eV": -5.2}, "As 4p": {"electrons_per_atom": 4.1, "centre_eV": -3.68, "lower_mark_eV": -6.1, "upper_mark_eV": -0.8}}, "states_at_the_fermi_level_per_eV_per_atom": 0.4, "mean_states_per_eV_per_atom_in_ranges_from_the_fermi_level": {"−1.5 to 0 eV": 0.47, "−0.3 to 0 eV": 0.36, "0 to 0.3 eV": 0.4, "0 to 1.5 eV": 0.24}, "shares_at_the_fermi_level_percent": {"As 4p": 51, "Pt 5d": 14, "Cu 3d": 13, "Sr 4d": 11, "As 4s": 3, "the rest": 7}, "states_at_the_fermi_level_per_eV_per_atom_of_its_element": {"Sr 4d": 0.22, "Pt 5d": 0.56, "Cu 3d": 0.18, "As 4s": 0.033, "As 4p": 0.51}}, "ground_state": {"method": "r²SCAN", "program": "our DFT code", "energy_above_hull_meV_per_atom": 110, "magnetic_order": "none"}, "notes_on_the_results": {"notes": ["Within 1.5 eV of the Fermi level the density of states, per eV and atom and averaged over about 0.1 eV, is highest (0.63) at −1.45 eV. Within 1.5 eV of the Fermi level it is lowest (0.12) at +1.30 eV."]}, "run_times": {"this_property": ["Our DFT code, r²SCAN single point with density of states, 2 runs (10 atoms, 256 k-points, 1,575-point k-mesh for the density of states): 51 to 54 s each on 16 vCPUs (Intel Xeon).", "Of these, the runs added for the analysis of the shells (methods run: r²SCAN) used 14 vCPU-minutes.", "Of these, the runs added for the analysis of the Fermi level (methods run: r²SCAN) used 14 vCPU-minutes.", "A calculation may also rest on runs that weren't added for it."]}}